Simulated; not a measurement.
{"formula": "LiNbCl6", "space_group": "R-3", "property": "band gap", "method": {"name": "HSE06, without phonons or spin–orbit coupling, but for the values that name the coupling", "program": "dft", "known_error": "We have no test on such crystals, and in our tests on other compounds of early transition metals HSE06 was usually wider than the measured gap, mostly an edge of absorption, by 0.4 to 1.0 eV."}, "notes": ["HSE06's band edges were sought on its k-mesh, at points where the ground state's bands lie at or near their edges, and where its own levels pointed to a narrower gap. So a place that symmetry doesn't fix is usually taken from those bands, and is only rough.", "Coordinates of k are in the reciprocal axes of the conventional cell."], "structure": {"cell": {"a": 6.137, "c": 16.871}, "sites": [["Li", "3a", 0, 0, 0], ["Nb", "3b", 0, 0, 0.5], ["Cl", "18f", 0, 0.3153, 0.5805]], "relaxed_in": "r²SCAN+rVV10", "starting_structure": "a calculated one from the Alexandria database"}, "values": {"band_gap_eV": 3.13, "gap_type": "indirect", "valence_top_at": "near k = (0.14, −0.09, 0.05)", "conduction_bottom_at": "zone-boundary point k = (0.5, 0, 0.5)", "least_direct_gap_eV": 3.24, "least_direct_gap_at": "Γ", "band_gap_with_spin_orbit_eV": 3.1}, "ground_state": {"method": "r²SCAN+rVV10", "program": "dft", "energy_above_hull_meV_per_atom": 21, "band_gap_eV": 2.36, "magnetic_order": "none"}, "notes_on_the_results": {"notes": ["The gap with spin–orbit coupling is HSE06's, less the 0.03 eV that the coupling takes from the gap in r²SCAN on this structure."]}, "run_times": {"this_property": ["HSE06 single point with band energies (8 atoms, 4×4×4 k-mesh, bands at 3 k-points): 12 s on 16 vCPUs (Intel Xeon).", "r²SCAN single point, 2 runs (8 atoms): 3 s (4×4×4 k-mesh) and 5 s (6×6×6 k-mesh) on 4 vCPUs (Intel Xeon).", "r²SCAN single point with band energies, 3 runs (8 atoms, 4×4×4 k-mesh): from 4 s (bands at 26 k-points) to 5 s (bands at 30 k-points) on 4 vCPUs (Intel Xeon), summing to 14 s.", "r²SCAN+SOC single point with band energies (8 atoms, 4×4×4 k-mesh, with a search for the band edges over many further k-points): 7 s on 16 vCPUs (Intel Xeon).", "Together these used 6.5 vCPU-minutes.", "Of these, the runs added for a study of the band edges with spin–orbit coupling (methods run: r²SCAN, r²SCAN+SOC) used 3.3 vCPU-minutes.", "A calculation may also rest on runs that weren't added for it."]}}